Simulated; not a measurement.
{"formula": "CsTlUBr6", "space_group": "P-31c", "property": "effective masses", "method": {"name": "r²SCAN+U without spin–orbit coupling or phonons, as the bare bands' conductivity masses, averaged over each edge's carriers at 300 K", "program": "The DFT code and BoltzTraP2 26.3.1"}, "notes": ["A carrier's mass is the harmonic mean over directions.", "The distance to the next band is the least at one k-point, among the states within 0.1 eV of the edge.", "A density-of-states mass is that of one band with both spins which would hold as many carriers.", "The moments are held in their order, which a real crystal may have lost at 300 K. Another order, even of nearly the same energy, can halve or double a heavy mass.", "Values are capped at 50 mₑ. A heavier mass is only rough, and the interpolation's noise can make it far too light.", "These masses can depend strongly on the U, and with the same U two codes differed by a quarter in one of our tests. Real carriers in such a crystal may hop as small polarons, which are left out.", "In reality an actinide's 5f bands are much changed by spin–orbit coupling and by correlation, which are left out, so the figures for any edge that is made of them are only a rough guide.", "Coordinates of k are in the reciprocal axes of the conventional cell.", "The remaining notes are on the crystal's structure and ground state.", "The ground state's moments on uranium are the spins alone, without the orbital moments that spin–orbit coupling brings. The real moments on uranium, and their order, may be quite different, or they may vanish.", "In our tests on UO₂, CeO₂ and CeF₃, the gap in r²SCAN+U was about 1 to 3 eV too narrow (against the measured gaps in Chen and Kaltsoyannis, J. Phys. Chem. C 126, 11426, 2022; Lukens et al., Chemical Science, 2023; and Itoh et al., Journal of Luminescence, 2009).", "With spin–orbit coupling a gap in r²SCAN+U is usually too narrow, so it needn't be nearer the real one than the gap without.", "r²SCAN+U can choose the wrong magnetic order, or give one to a crystal that really has none."], "caution": "Some of these results are doubtful; see the notes after them.", "structure": {"cell": {"a": 8.172, "c": 14.383}, "sites": [["Cs", "2b", 0, 0, 0], ["Tl", "2c", "1/3", "2/3", 0.25], ["U", "2d", "2/3", "1/3", 0.25], ["Br", "12i", 0.0477, 0.3973, 0.6364]], "relaxed_in": "r²SCAN+U (U = 1 eV on uranium)", "starting_structure": "a calculated one from the Alexandria database"}, "values": {"electron_mass_mₑ": "over 50", "electron_masses_by_direction_mₑ": {"in the ab plane": "over 50", "along c": "over 50"}, "electron_density_of_states_mass_mₑ": 16, "effective_density_of_conduction_states_at_300_K_per_cm3": 1.7e+21, "conduction_bottom_at": "near k = (0.32, 0.32, 0.08)", "distance_to_the_next_conduction_band_of_its_spin_eV": 0.0, "distance_to_the_conduction_bottom_of_the_other_spin_eV": 0.98, "hole_mass_mₑ": 5.9, "hole_masses_by_direction_mₑ": {"in the ab plane": 4.0, "along c": "over 50"}, "hole_density_of_states_mass_mₑ": 3.4, "effective_density_of_valence_states_at_300_K_per_cm3": 1.6e+20, "valence_top_at": "Γ", "distance_to_the_next_valence_band_of_its_spin_eV": 0.0, "distance_to_the_valence_top_of_the_other_spin_eV": 0.68}, "ground_state": {"method": "r²SCAN+U", "program": "dft", "energy_above_hull_meV_per_atom": 40, "magnetic_order": "ferromagnetic", "kind_of_order_is_decided_in_this_method": false}, "notes_on_the_results": {"notes": ["Electrons, whose edge lies at a point near k = (0.32, 0.32, 0.08): 160 mₑ in the ab plane and 110 along c, with a harmonic mean of 140. Their density-of-states mass, that of one band with both spins which would hold as many carriers as all their valleys do, is 16.4 mₑ. At the edge's own wavevector, the next band of its spin lies 0.03 eV higher. Among the states within 0.1 eV of the edge, that vertical distance falls to zero. The other spin's edge lies about 0.98 eV higher.", "Holes, whose edge lies at Γ: 4.05 mₑ in the ab plane and 63 along c, with a harmonic mean of 5.89. Their density-of-states mass, that of one band with both spins which would hold as many carriers as all their valleys do, is 3.44 mₑ. At the edge's own wavevector, the next band of its spin lies 0.04 eV lower. Among the states within 0.1 eV of the edge, that vertical distance falls to zero. The other spin's edge lies about 0.68 eV lower.", "The gap of these bands, 1.70 eV, is well under HSE06's, 2.97, so their edges may be other states than the real ones, or have other shapes.", "The interpolation failed our checks on a uniform k-mesh of 75 points, so these masses are from one of 196, with any finer points near the band edges.", "A check of the slopes at some points suggests that the interpolation makes the electrons about 11% too heavy.", "The remaining notes are on the crystal's structure and ground state.", "The magnetic order is undecided, since the lowest states are too close to rank with confidence. The spins lie 8.2 Å or more apart and hardly couple, so they would be paramagnetic at all but the lowest temperatures."], "on_the_method": {"known_error": "We have no test on magnets or on bands as narrow as its electrons' and holes', whose masses depend strongly on the functional and the U, and whose real carriers often hop as small polarons."}}, "run_times": {"this_property": ["r²SCAN+U single point with band energies, 10 runs (18 atoms, 75 k-points, spin-polarised): from 52 s (bands at 12 k-points) to 6.6 min (bands at 320 k-points) on 16 vCPUs (Intel Xeon), summing to 30 min.", "BoltzTraP2, band interpolation and Boltzmann transport, 2 runs (18 atoms, 8 bands): 2 s (57 irreducible k-points) and 2 s (126 irreducible k-points) on 4 vCPUs.", "Together these used 8.1 vCPU-hours."]}}